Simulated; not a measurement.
{"formula": "Sr4Cu2O7", "space_group": "P2_1/c", "property": "point defect", "of": {"defect": "Sr vacancy", "site": ["Sr", "4e", 0.2876, 0.7339, 0.4397]}, "method": {"name": "r²SCAN supercell at one k-point, searched from several starting structures in PBEsol, corrected for its size, and set against HSE06's band edges", "program": "VASP 6.6.1, with our DFT code for the band edges and the permittivity, and pydefect 0.10.1 for the correction"}, "notes": ["The remaining notes are on the crystal's structure and ground state.", "In our tests on oxides and fluorides of Cu or Ag that is beyond divalent, the gap in r²SCAN was typically 45 to 65% narrower than HSE06's, which may itself be too wide."], "caution": "Some of these results are doubtful; see the notes after them.", "structure": {"cell": {"a": 6.711, "b": 5.449, "c": 10.74, "beta": 113.7}, "sites": [["Sr", "4e", 0.2876, 0.2247, 0.2051], ["Sr", "4e", 0.2876, 0.7339, 0.4397], ["Cu", "4e", 0.0006, 0.2437, 0.3831], ["O", "2a", 0, 0, 0], ["O", "4e", 0.0007, 0.5066, 0.7749], ["O", "4e", 0.3081, 0.7277, 0.1892], ["O", "4e", 0.3092, 0.2361, 0.4646]], "relaxed_in": "r²SCAN", "starting_structure": "a calculated one from the Materials Project"}, "values": {"host_band_gap_eV": 2.17, "stable_charges": [2, 0, -2], "further_charges_may_be_stable": true, "transition_levels": [{"charges": "+2/0", "above_valence_band_eV": 0.35, "below_conduction_band_eV": 1.82}, {"charges": "0/-2", "above_valence_band_eV": 1.08, "below_conduction_band_eV": 1.09}], "formation_energy_with_fermi_level_at_valence_band_top_eV": {"+2": 2.79, "0": 3.49, "-2": 5.66}, "formation_energy_with_fermi_level_in_mid_gap_eV": 3.48, "growth_for_these_energies": {"chemical_potentials_from_elements_at_0_K_eV": {"Sr": -5.33}, "in_equilibrium_with": ["solid SrCu₂O₄ (structure by analogy)", "solid Sr₂CuO₃ from the Materials Project"]}, "opposite_growth": {"chemical_potentials_from_elements_at_0_K_eV": {"Sr": -5.19}, "in_equilibrium_with": ["solid Sr₂CuO₃ from the Materials Project", "solid SrO from the Materials Project"], "adds_to_formation_energy_eV": 0.15}}, "ground_state": {"method": "r²SCAN", "program": "our DFT code", "energy_above_hull_meV_per_atom": 0, "magnetic_order": "none"}, "notes_on_the_results": {"notes": ["Charges from +2 to −2 were calculated, in a supercell of 104 atoms whose images lie 10.9 Å apart. There, at one mean-value k-point, away from Γ, VASP relaxed 57 defect structures with PBEsol, and then, with r²SCAN, the best at each charge that the defect held. A relaxation stops, often at its first step in the second functional, once it is predicted to gain under 4 meV more in the first or 8 meV in the second, and that gain is counted. One that runs out of steps may have up to 50 meV left. The size correction (after Kumagai and Oba) uses a static permittivity of 11.6 to 16.5 by axis. Of two sites it is on the one that is lowest at a charge of −2, by 0.02 eV in PBEsol. Its other charges were started only there, and on another site its levels may differ.", "Aligned by the mean electrostatic potential, HSE06's valence-band top lies 0.77 eV below r²SCAN's, and its conduction-band bottom 0.35 eV above r²SCAN's, whose gap is 1.05 eV with the supercell's settings. Unless it is said below, a deep level stays put while those edges move, so its depth changes by that edge's shift.", "The level (+2/0) is where those two charges cross, but the charge +1 may be stable between them, since its electron might trap itself in so polar a crystal, and no distortion that would trap it was calculated. The charge of 0 may not be stable at all, since the state at a charge of +1 may lie lower. The level (0/−2) takes more than one electron at once (negative U), and there the charge −1 lies 0.25 eV higher with its hole self-trapped (and its self-interaction taken out).", "At a charge of −2, its 8 nearest O (at first 2.47 to 2.75 Å away) move about 0.15 Å outwards. At a charge of 0, one O atom nearby moves 1.1 Å towards the site, and then has 1 O at 1.45 Å. At a charge of +2, one O atom nearby moves 1.1 Å towards the site, and then has 1 O at 1.44 Å, while one other O atom moves 0.7 Å, and 4 atoms have between them formed 2 O–O bonds of 1.44 to 1.48 Å.", "By these energies the crystal can't form from O₂ at 1000 K and 1 bar (−1.10 eV for O), so the growth that needs the least of that gas is taken, whether or not it is the best.", "The following capture's numbers are only for information, and aren't settled, since one of its two states is never stable. At a charge of −1 the defect can capture an electron from the conduction-band bottom, which frees 1.35 eV. The atoms then move, by 2.0 amu^½ Å in mass-weighted distance, and give 0.48 eV to phonons, so the emission peaks at 0.86 eV. Of that relaxation, 0.14 eV is the correction for the cell's size, mostly for the ions' polarisation beyond it. The motion and its forces are only those within the cell. By the forces that set off that motion, the phonons' mean energy is 47 meV, and so the Huang–Rhys factor is 10. That makes the band 0.35 eV wide at half its height in the cold, and 0.42 eV at 300 K. The two states' parabolas cross 0.38 eV up, which is the classical barrier to capture without light. Any error in HSE06's gap passes into these energies. This capture is at the level (−1/−2), 0.83 eV above the valence-band top and 1.35 eV below the conduction-band bottom. That isn't among the levels above, since the state at a charge of −1 misses being stable by 0.25 eV where it comes nearest. In that state the hole traps itself. It is shared by two O, which close from 2.71 to 2.50 Å and hold 49% and 24% of its orbital.", "At a charge of +1 at least one starting structure didn't settle, or rearranged the whole cell, and is left out. At a charge of 0 or above, the vacancy's holes can bond the anions around it in many ways. So further starting structures brought those anions together, or moved one towards the empty site. The most promising new structures, if any, were also relaxed in r²SCAN, and count where it finds them clearly lower. A still lower one isn't ruled out.", "These further numbers aren't settled. A state at a charge of +1 isn't counted, since this method can't put a further, loosely held hole on the same footing as the trapped first one. If it is counted, then by r²SCAN's own states, at +2, +1, 0, −1 and −2, without the trapped one, the metastable (+2/+1) lies 0.46 eV above the valence-band top.", "With the Fermi level at the valence-band top, the formation energy is 4.83 eV at a charge of −1. By these runs that charge is never stable.", "The level (+2/0) lies inside r²SCAN's own valence band, and would leave the gap if it moved with that edge to HSE06's. Only the nearest neighbours are listed, so longer bonds may be left out."], "on_the_method": {"known_error": "This sort of defect wasn't checked systematically, but donors' levels deeper than 0.1 eV were 0.4 eV from measured ones on average, and anion vacancies' 0.6 eV; formation energies were 0.5 eV off for Schottky and Frenkel pairs, nearly all in halides, and a like calculation of neutral oxygen vacancies was 0.8 eV off."}}, "run_times": {"this_property": ["Our DFT code, r²SCAN single point (26 atoms, 36 k-points): 17 s on 4 vCPUs (AMD EPYC).", "Our DFT code, HSE06 single point with band energies (26 atoms, 50 k-points, bands at 5 k-points): 6.5 min on 16 vCPUs (AMD EPYC).", "Our DFT code, r²SCAN single point with band energies (26 atoms, 64 k-points, bands at 4 k-points): 11 s on 16 vCPUs (Intel Xeon).", "Our DFT code, r²SCAN DFPT Γ-point phonons, permittivity and Born charges with their ground state (26 atoms, 72 k-points, further k-points of its own for the field's response): 2.9 min on 16 vCPUs (AMD EPYC).", "pydefect, finite-size charge corrections, 49 runs: 2 to 7 s each on 4 vCPUs (AMD EPYC), summing to 2.4 min.", "Its runs, timed or not, include those on the perfect crystal, and any on an element, but not those behind its hull of competing phases."]}}